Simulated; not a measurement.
{"formula": "La8RhIrPt2", "space_group": "P2/m", "property": "plasma frequency and Fermi velocity", "method": {"name": "r²SCAN", "program": "The DFT code and BoltzTraP2 26.3.1", "known_error": "In our tests on 28 metals, its plasma frequencies missed the measured ones by 13% in the median and were mostly too high, most of all in the magnets Fe and FeSn, at 1.7 and 2.6 times the measured."}, "notes": ["BoltzTraP2 interpolated the bands from 1112 irreducible k-points. The sums over the Fermi surface are at 300 K, without spin–orbit coupling. The plasma frequency is Drude's, unscreened. All electrons are taken to have one mean free path λ, which isn't calculated. Correlations that make electrons heavier are left out."], "values": {"plasma_frequency_eV": 2.53, "rms_fermi_velocity_1e5_m_per_s": 3.32, "resistivity_times_mean_free_path_1e-16_ohm_m2": 27.5, "lowest_plasma_frequency_eV": 2.05, "highest_plasma_frequency_eV": 3.12, "resistivity_times_mean_free_path_along_best_axis_1e-16_ohm_m2": 18.5, "resistivity_times_mean_free_path_along_worst_axis_1e-16_ohm_m2": 41.1}, "structure": {"cell": {"a": 6.531, "b": 8.722, "c": 6.998, "beta": 91.87}, "sites": [["La", "2m", 0.3779, 0, 0.2502], ["La", "2n", 0.3753, 0.5, 0.2505], ["La", "4o", 0.13, 0.2501, 0.7711], ["Rh", "1a", 0, 0, 0], ["Ir", "1b", 0, 0.5, 0], ["Pt", "2l", 0.5, 0.2496, 0.5]], "relaxed_in": "r²SCAN", "starting_structure": "a calculated one from the Alexandria database"}, "ground_state": {"method": "r²SCAN", "program": "dft", "energy_above_hull_meV_per_atom": 52, "magnetic_order": "none"}, "notes_on_the_results": {"notes": ["The plasma frequency is 3.12 eV at 13° from the normal to the bc plane, 2.30 at 13° from c and 2.05 along b, with a root mean square of 2.53. On their own k-mesh, these sums have 0.74 states per eV and atom at the Fermi level.", "The resistivity times λ is 18.5 × 10⁻¹⁶ Ω m² at 16° from the normal to the bc plane, 32.7 at 16° from c and 41.1 along b, with a harmonic mean of 27.5."]}, "run_times": {"this_property": ["r²SCAN single point with band energies, 8 runs (12 atoms, 108 k-points): from 23 s (bands at 65 k-points) to 55 s (bands at 320 k-points) on 16 vCPUs (AMD EPYC), summing to 5.5 min.", "BoltzTraP2, band interpolation and Boltzmann transport, 4 runs (12 atoms, 10 bands): from 3 s (65 irreducible k-points) to 7 s (1,112 irreducible k-points) on 4 vCPUs (Intel Xeon), summing to 16 s.", "Together these used 90 vCPU-minutes."]}}